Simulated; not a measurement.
{"formula": "CuNi2(SeO3)2Cl2", "space_group": "C2/m", "property": "effective masses", "method": {"name": "r²SCAN+U+rVV10 without spin–orbit coupling or phonons, as the bare bands' conductivity masses, averaged over each edge's carriers at 300 K", "program": "The DFT code and BoltzTraP2 26.3.1"}, "notes": ["A carrier's mass is the harmonic mean over directions.", "The distance to the next band is the least at one k-point, among the states within 0.1 eV of the edge.", "The moments are held in their order, which a real crystal may have lost at 300 K. Another order, even of nearly the same energy, can halve or double a heavy mass.", "Values are capped at 50 mₑ. A heavier mass is only rough, and the interpolation's noise can make it far too light.", "These masses can depend strongly on the U, and with the same U two codes differed by a quarter in one of our tests. Real carriers in such a crystal may hop as small polarons, which are left out.", "The remaining notes are on the crystal's structure and ground state.", "r²SCAN binds monovalent Cu in oxides too weakly against divalent Cu and the metal, by about 0.1 eV for each Cu atom in our test against measurement. So it makes Cu₂O unstable against CuO and Cu, though the real one is stable.", "r²SCAN+U+rVV10 can choose the wrong magnetic order, or give one to a crystal that really has none."], "caution": "Some of these results are doubtful; see the notes after them.", "structure": {"cell": {"a": 9.229, "b": 6.391, "c": 6.921, "beta": 116.04}, "sites": [["Cu", "2a", 0, 0, 0], ["Ni", "4i", 0.4737, 0, 0.2197], ["Se", "4i", 0.1458, 0, 0.7235], ["Cl", "4i", 0.3084, 0, 0.4013], ["O", "4i", 0.3458, 0, 0.8857], ["O", "8j", 0.0671, 0.1869, 0.833]], "relaxed_in": "r²SCAN+U+rVV10 (U = 2.4 eV on Ni)", "starting_structure": "a calculated one from the Open Quantum Materials Database"}, "values": {"electron_mass_mₑ": 26, "electron_masses_by_direction_mₑ": {"at 4° from c": 13, "along b": 34, "at 4° from the normal to the bc plane": "over 50"}, "electron_density_of_states_mass_mₑ": 13, "effective_density_of_conduction_states_at_300_K_per_cm3": 1.2e+21, "distance_to_the_next_conduction_band_of_its_spin_eV": 1.39, "hole_mass_mₑ": 2.3, "hole_masses_by_direction_mₑ": {"along b": 0.96, "along c": 3.9, "normal to the bc plane": "over 50"}, "hole_density_of_states_mass_mₑ": 4.1, "effective_density_of_valence_states_at_300_K_per_cm3": 2.1e+20, "distance_to_the_next_valence_band_of_its_spin_eV": 0.23}, "ground_state": {"method": "r²SCAN+U+rVV10", "program": "dft", "energy_above_hull_meV_per_atom": 28, "magnetic_order": "antiferromagnetic"}, "notes_on_the_results": {"notes": ["Electrons: 13.3 mₑ at 4° from c, 33.9 along b and 110 at 4° from the normal to the bc plane, with a harmonic mean of 26.5. Their density-of-states mass, with all bands and valleys, is 13.2 mₑ. At the edge's own wavevector, the next band of its spin lies 1.59 eV higher. Among the states within 0.1 eV of the edge, that vertical distance falls to about 1.39 eV.", "Holes: 0.96 mₑ along b, 3.86 along c and 530 normal to the bc plane, with a harmonic mean of 2.29. Their density-of-states mass, with all bands and valleys, is 4.09 mₑ. At the edge's own wavevector, the next band of its spin lies 0.34 eV lower. Among the states within 0.1 eV of the edge, that vertical distance falls to about 0.23 eV.", "The gap of these bands, 1.60 eV, is well under HSE06's, 3.53, but HSE06 can overstate the gaps of such compounds, so either may be the nearer.", "The magnetic cell is twice as large as the crystal's primitive cell. That folds the bands, so the next band can be the same one, brought from another wavevector.", "The remaining notes are on the crystal's structure and ground state.", "The crystal's strongest bonds, judged by their lengths, formed layers before its relaxation, and now form a three-dimensional network.", "The crystal has moments on Cu, which has no U, and in our tests on such compounds the gap in r²SCAN+U+rVV10 was typically a third of HSE06's."], "on_the_method": {"known_error": "We have no test on magnets or on bands as narrow as its electrons', whose masses depend strongly on the functional and the U, and whose real carriers often hop as small polarons."}}, "run_times": {"this_property": ["r²SCAN+U+rVV10 single point with band energies, 5 runs (26 atoms, 96 k-points, spin-polarised): from 71 s (bands at 118 k-points) to 2.9 min (bands at 320 k-points) on 16 vCPUs (Intel Xeon), summing to 9.8 min.", "BoltzTraP2, band interpolation and Boltzmann transport (26 atoms, 10 bands, 382 irreducible k-points): 5 s on 4 vCPUs (Intel Xeon).", "Together these used 2.6 vCPU-hours."]}}